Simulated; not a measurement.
{"material": "amorphous Sc₀.₇Ca₀.₃O₁.₁₆N₀.₁₃ on GaN", "family": "amorphous insulators on GaN and silicon carbide", "design": {"channel": "GaN", "host": "Sc", "guest": "Ca", "share": 0.3, "nitrogen": 0.1}, "what": "band alignment of amorphous Sc₀.₇Ca₀.₃O₁.₁₆N₀.₁₃ on GaN(0001)", "method": "The line-up is the mean of 10 stacks in r²SCAN, and the insulator's edges are the median of 6 vibrating cells in dielectric-dependent PBE0. All were quenched with the learned potential PET-MAD. The channel's edges are HSE06's, with spin–orbit coupling. The code is our DFT code, but for the channel's lattice and spin–orbit shift and the permittivity, which are VASP's. The interfaces are abrupt, with no interlayer. A stack has a gap if r²SCAN gives it over 0.3 eV at its one k-point. The others are averaged in, and the barriers are unsound if they are the majority. The optical permittivity is from r²SCAN in VASP.", "check_against_measurements": {"summary": "Barriers for holes were compared with 18 photoemission values from three groups, mostly of simple oxides on GaN. A change of insulator within one group's values was 0.63 eV off, against 1.03 eV for predicting no change, but among the metal oxides alone it was hardly better than predicting no change. Barriers for electrons failed the same check (1.6 eV off, no better than no change), and oxynitrides, the interface's own dipole and the other properties are unchecked.", "properties": {"barrier for holes": {"bar": "missed, with an error in a change of 0.63 eV, where 0.5 was allowed and predicting no change gives 1.03", "least_change_taken_as_resolved": "0.65 eV"}}, "failed": {"barrier for electrons": "an error in a change of 1.63 eV, against a bar of 0.50 and 1.60 for predicting no change"}}, "known_limit": "Against 12 measured cases on GaN and SiC, ten of this method's conduction edges were within about 0.8 eV, as often high as low. MgO's was about 3 eV too low, and that of an oxide of Al and Ti 1.5 eV too high. So a change in the barrier for electrons between insulators was no better than predicting none.", "caveats": ["By our own rule, a cell is partly crystallised if its cations' strongest Bragg peak is over half a perfect crystal's. Glassy ones have 0.15 to 0.4 of it, and some lie between.", "The hybrid's gaps of these glasses can miss those of real films by about 2 eV either way. Silica's is 9.9 eV against a measured 8.9 (Afanas'ev and Stesmans, 2000), and MgO's barriers on GaN are 2.3 eV for holes and 0.1 for electrons, against a measured 1.2 and 2.8 (Supardan and colleagues, 2019)."], "percent_of_stacks_with_a_gap": 100.0, "channel_gap_ev": 3.154, "values": {"electron_barrier_ev": 1.467, "hole_barrier_ev": -0.013, "insulator_gap_ev": 4.608}, "standard_errors_of_sampling": {"electron_barrier_ev": 0.153, "hole_barrier_ev": 0.139, "insulator_gap_ev": 0.105}, "partly_crystallised_but_counted_with_the_rest": {"stacks": "1 of 10", "cells_of_the_glass": "0 of 6"}, "definitions": "The barrier for holes is the channel's valence edge less the insulator's, and that for electrons is the insulator's conduction edge less the channel's. By our own rule, the glass's valence edge passes over one filled level for every 20 anions, which in oxides usually puts it 0.2 to 0.7 eV under the highest, and with nitrogen can put it further. Its conduction edge passes over up to as many empty levels that are spread over fewer than ten atoms.", "run_times": ["r²SCAN and HSE06 on the channel's crystal in our DFT code (4 atoms): 11 s on 16 vCPUs (Intel Xeon).", "melt, quench and vibrations of the glass with PET-MAD, 6 runs (105 atoms): 922 to 1,402 s each on 4 vCPUs (AMD EPYC, Intel Xeon).", "r²SCAN relaxation of the glass in our DFT code, 6 runs (105 atoms): 171 to 815 s each on 16 vCPUs (AMD EPYC, Intel Xeon).", "levels of the glass in our DFT code, once with HSE06 and twice with dielectric-dependent PBE0, 6 runs (105 atoms): 298 to 610 s each on 16 vCPUs (AMD EPYC, Intel Xeon).", "melt and quench of the insulator on the channel with PET-MAD, 10 runs (291 atoms): 600 to 1,014 s each on 16 vCPUs (AMD EPYC, Intel Xeon).", "r²SCAN relaxation of the stack in our DFT code, 10 runs (381 atoms): 415 to 876 s each on 16 vCPUs (AMD EPYC, Intel Xeon)."]}